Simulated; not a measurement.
{"formula": "Tm10S19", "space_group": "P4_2/n", "property": "relaxed structure and formation energy", "method": {"name": "r²SCAN", "program": "our DFT code", "known_error": "On compounds of trivalent lanthanides with 4f in the core in our tests, it missed measured volumes by 1.5% and five formation enthalpies by 0.1 eV per atom on average. Its competing phases and elements may have used any of our builds. Put on one zero, their energies agreed within 0.13 meV per atom in nine of ten, but about one magnetic run in fifty ended in another state."}, "notes": ["A learned potential took the relaxation's first steps, and DFT finished it. No distortion of lower symmetry was looked for, except any that an order of spins or orbitals brings, so the crystal may be unstable against one.", "The hull is built from a list of measured and predicted phases of these elements, in the same method. Most of those were relaxed by a learned potential and then loosely by DFT, which in a few left the potential's cell as it was.", "A label such as Tm1 counts that element's sites, in the structure's order.", "The formation energy is relative to hcp Tm (taken without spin, though weak 5d moments would lower that metal by about 25 meV per atom in r²SCAN with 4f frozen) and orthorhombic S₈.", "Our list of phases has no other structure of this formula, so none was compared.", "Tm is calculated as trivalent, with its 4f electrons held in the core, so their moment and levels are left out. Its PAW file is pslibrary's, regenerated with an added f projector that was set by agreement with VASP.", "Holding 4f in the core leaves false steps in formation energy from one lanthanide to the next. The energy above the hull mostly cancels these steps. A frozen 4f shell overstates the lanthanides' contraction. In our r²SCAN tests against measured cells, insulators' volumes were typically 2% too large with Pr or Nd and 1 to 2% too small with Dy to Tm, against 0.5% too large with Y, La or Lu. Tm's empty 4f level may really lie below the conduction band, and narrow the gap."], "values": {"formation_energy_eV_per_atom": -2.047, "energy_above_hull_meV_per_atom": 27, "band_gap_eV": 0.8, "gap_is_direct": false, "least_direct_gap_eV": 0.82, "density_g_per_cm3": 6.75, "volume_Å3_per_atom": 19.49, "magnetic_order_without_4f_moments": "none", "dimensions_of_bonding": 3, "is_polar": false, "nearest_neighbours_Å": {"S–S": 2.16, "Tm–S": 2.73}, "neighbours": {"Tm1": "9 S at 2.76 to 2.86 Å", "Tm2": "9 S at 2.77 to 3.01 Å", "Tm3": "8 S at 2.73 to 2.95 Å", "S1": "4 Tm at 2.81 Å", "S2, S4 and S5": "5 Tm at 2.73 to 2.87 Å", "S3 and S6": "1 S at 2.16 Å and 4 Tm at 2.75 to 3.01 Å"}, "shortest_distances_of_other_pairs_Å": {"Tm–Tm": 3.77}, "lowest_mixture_of_other_formulas": [{"formula": "Tm2S3", "space_group": "Ia-3", "share_of_atoms": 0.862, "formation_energy_eV_per_atom": -2.407, "structure_is_from": "the Materials Project"}, {"formula": "S", "share_of_atoms": 0.138}], "energy_above_that_mixture_meV_per_atom": 27}, "structure": {"origin_choice": 2, "cell": {"a": 8.528, "c": 15.543}, "sites": [["Tm", "4e", 0.75, 0.25, 0.1157], ["Tm", "8g", 0.0412, 0.1516, 0.3786], ["Tm", "8g", 0.0539, 0.1453, 0.8957], ["S", "2a", 0.25, 0.25, 0.25], ["S", "4e", 0.75, 0.25, 0.4357], ["S", "8g", 0.0289, 0.6918, 0.2502], ["S", "8g", 0.0482, 0.1516, 0.0715], ["S", "8g", 0.0539, 0.1492, 0.5617], ["S", "8g", 0.0701, 0.6162, 0.7502]], "relaxed_in": "r²SCAN", "before_relaxation": {"source": "a calculated one from the Materials Project", "space_group": "P4_2/n", "origin_choice": 2, "cell": {"a": 8.533, "c": 15.542}, "sites": [["Tm", "4e", 0.75, 0.25, 0.1156], ["Tm", "8g", 0.0411, 0.1516, 0.3786], ["Tm", "8g", 0.054, 0.1453, 0.8958], ["S", "2a", 0.25, 0.25, 0.25], ["S", "4e", 0.75, 0.25, 0.4356], ["S", "8g", 0.0287, 0.6928, 0.2502], ["S", "8g", 0.0481, 0.1514, 0.0715], ["S", "8g", 0.054, 0.1494, 0.5615], ["S", "8g", 0.0707, 0.6162, 0.7503]]}}, "notes_on_the_results": {"notes": ["Through their 9 S, Tm1 and Tm2 each share faces with 4 Tm, edges with 8 Tm, and corners with 4 Tm. Through its 8 S, Tm3 shares faces with 3 Tm, edges with 7 Tm, and corners with 6 Tm.", "The relaxed crystal is itself among the listed phases, one from the Materials Project, and the Materials Project or the COD lists a sample in its space group.", "No moments survive from a start with parallel spins.", "The band gap is indirect, from a point near k = (0.15, 0.05, 0.02) to Γ. At their nearest, the two edges' k-points lie 0.12 Å⁻¹ apart. The least direct gap lies at Γ. Here k is in the reciprocal axes of the conventional cell.", "At its size, the gap in r²SCAN is typically 20 to 40% too narrow, by our tests, and can be under half the real one."]}, "run_times": {"relaxation_and_ground_state": ["The learned potential PET-OMat, first guess at the structure, which DFT may not use (58 atoms): 8 s on 4 vCPUs (AMD EPYC).", "Our DFT code, r²SCAN single point, 3 runs (58 atoms): from 13 s (8 k-points, spin-polarised) to 26 s (64 k-points) on 16 vCPUs (AMD EPYC), summing to 56 s.", "Our DFT code, r²SCAN relaxation (58 atoms, 18 k-points, 7 steps): 21 s on 16 vCPUs (AMD EPYC).", "Our DFT code, r²SCAN single point with band energies, 3 runs (58 atoms, 36 k-points): from 28 s (bands at 18 k-points) to 42 s (bands at 34 k-points) on 16 vCPUs (AMD EPYC), summing to 1.7 min.", "Together these used 48 vCPU-minutes."]}}